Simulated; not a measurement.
{"formula": "Ni3Cu4Zn", "space_group": "C2/m", "property": "magnetic moments under pressure", "method": {"name": "r²SCAN, from cells of slightly less and more volume with the shape and atoms relaxed, at 0 K", "program": "dft", "known_error": "In our tests of r²SCAN on three strongly magnetic metals, the net moment's fall with pressure was within 12% of the measured one in two of them, but three times too small in YFe₂, and in 29 crystals whose d ln m/d ln V was 1 or more, another meta-GGA found no magnetic order in half, and typically differed by a factor of two in the rest."}, "caution": "The crystal's structure or ground state is in some doubt; see the notes after the results.", "structure": {"cell": {"a": 16.433, "b": 2.524, "c": 4.33, "beta": 94.83}, "sites": [["Ni", "2a", 0, 0, 0], ["Ni", "4i", 0.377, 0, 0.125], ["Cu", "4i", 0.1266, 0, 0.3716], ["Cu", "4i", 0.2484, 0, 0.7528], ["Zn", "2d", 0, 0.5, 0.5]], "relaxed_in": "r²SCAN", "starting_structure": "a calculated one from the Alexandria database"}, "values": {"log_moment_slope_with_log_volume": 7.62, "hydrostatic_bulk_modulus_GPa": 178}, "ground_state": {"method": "r²SCAN", "program": "dft", "energy_above_hull_meV_per_atom": 39, "magnetic_order": "antiferromagnetic", "kind_of_order_is_decided_in_this_method": false}, "notes_on_the_results": {"notes": ["With 2% less and more volume (steps of 0.02 in ln V), and the shape and atoms relaxed, in the same magnetic order, the pressure changes by +3.73 and −3.37 GPa, which is a bulk modulus of 178 GPa. Each 1% of volume changes a by 0.32%, b by 0.36% and c by 0.32%, and the angles too.", "The integral of the spin density's size, which is 0.11 μB per atom, changes by −16.43% when squeezed and by +14.04% when stretched, so d ln m/d ln V is 7.62.", "The remaining notes are on the crystal's structure and ground state.", "The magnetic order is undecided, since the lowest states are too close to rank with confidence. Only some starts reach its moments, and DFT often gives such a metal moments that the real one lacks, so this one's may not be real."]}, "run_times": {"this_property": ["r²SCAN relaxation in a fixed cell, 7 runs (16 atoms, 640 k-points, spin-polarised): from 86 s (1 step) to 2.3 min (3 steps) on 16 vCPUs (Intel Xeon), summing to 12 min."]}}